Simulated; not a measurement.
{"formula": "RbTlPaBr6", "space_group": "P-31c", "property": "effective masses", "method": {"name": "r²SCAN+rVV10 without spin–orbit coupling or phonons, as the bare bands' conductivity masses, averaged over each edge's carriers at 300 K", "program": "The DFT code and BoltzTraP2 26.3.1"}, "notes": ["A carrier's mass is the harmonic mean over directions.", "The distance to the next band is the least at one k-point, among the states within 0.1 eV of the edge.", "A density-of-states mass is that of one band with both spins which would hold as many carriers.", "The moments are held in their order, which a real crystal may have lost at 300 K. Another order, even of nearly the same energy, can halve or double a heavy mass.", "Values are capped at 50 mₑ. A heavier mass is only rough, and the interpolation's noise can make it far too light.", "In reality an actinide's 5f bands are much changed by spin–orbit coupling and by correlation, which are left out, so the figures for any edge that is made of them are only a rough guide.", "Coordinates of k are in the reciprocal axes of the conventional cell.", "The remaining notes are on the crystal's structure and ground state.", "Few compounds of Pa have been made, so a missing competing phase is likelier than usual.", "A partly filled 5f shell has several states in r²SCAN, and a calculation can end in one that is up to 0.1 eV per atom above the lowest, with another gap and another ranking of the magnetic orders.", "r²SCAN puts the filled 5f levels of protactinium too high and the empty ones too low, so the real gap may be much wider than r²SCAN's, as it was by 1.5 to 2 eV in our tests of three dioxides.", "With spin–orbit coupling a gap in r²SCAN+rVV10 is usually too narrow, so it needn't be nearer the real one than the gap without.", "r²SCAN+rVV10 can choose the wrong magnetic order, or give one to a crystal that really has none."], "caution": "Some of these results are doubtful; see the notes after them.", "structure": {"cell": {"a": 8.222, "c": 12.257}, "sites": [["Rb", "2c", "1/3", "2/3", 0.25], ["Tl", "2b", 0, 0, 0], ["Pa", "2d", "2/3", "1/3", 0.25], ["Br", "12i", 0.0557, 0.3837, 0.6195]], "relaxed_in": "r²SCAN+rVV10", "starting_structure": "a calculated one from the Alexandria database"}, "values": {"electron_mass_mₑ": 15, "electron_masses_by_direction_mₑ": {"in the ab plane": 14, "along c": 19}, "electron_density_of_states_mass_mₑ": 13, "effective_density_of_conduction_states_at_300_K_per_cm3": 1.2e+21, "conduction_bottom_at": "near k = (0.33, 0.33, 0.44)", "distance_to_the_next_conduction_band_of_its_spin_eV": 0.0, "distance_to_the_conduction_bottom_of_the_other_spin_eV": 0.41, "hole_mass_mₑ": "over 50", "hole_masses_by_direction_mₑ": {"in the ab plane": "over 50", "along c": "over 50"}, "hole_density_of_states_mass_mₑ": 21, "effective_density_of_valence_states_at_300_K_per_cm3": 2.4e+21, "valence_top_at": "Γ", "distance_to_the_next_valence_band_of_its_spin_eV": 0.0, "distance_to_the_valence_top_of_the_other_spin_eV": 1.86}, "ground_state": {"method": "r²SCAN+rVV10", "program": "dft", "energy_above_hull_meV_per_atom": 53, "magnetic_order": "ferromagnetic", "kind_of_order_is_decided_in_this_method": false}, "notes_on_the_results": {"notes": ["The conduction band comes within 0.02 eV of its bottom at M too.", "Two bands of one spin meet at the conduction bottom, to within 5 meV.", "The valence band comes within 0.02 eV of its top at M too.", "Holes, whose edge lies at Γ: 9900 mₑ in the ab plane and 3800 along c, with a harmonic mean of 6500. Their band comes within 0.02 eV of that edge at M, where the gap counts as direct. Their density-of-states mass, that of one band with both spins which would hold as many carriers as all their valleys do, is 20.7 mₑ. At the edge's own wavevector, the next band of its spin lies 0.01 eV lower. Among the states within 0.1 eV of the edge, that vertical distance falls to zero. The other spin's edge lies about 1.86 eV lower.", "The gap of these bands, 1.22 eV, is well under HSE06's, 3.28, so their edges may be other states than the real ones, or have other shapes.", "The interpolation failed our checks on a uniform k-mesh of 81 points, so these masses are from one of 245, with any finer points near the band edges.", "The remaining notes are on the crystal's structure and ground state.", "The ground state's moments on protactinium are the spins alone, without the orbital moments that spin–orbit coupling brings. The real moments on protactinium, and their order, may be quite different, or they may vanish.", "The magnetic order is undecided, since the lowest states are too close to rank with confidence. The spins lie 7.8 Å or more apart and hardly couple, so they would be paramagnetic at all but the lowest temperatures."], "on_the_method": {"known_error": "We have no test on magnets or on bands as narrow as its electrons' and holes', whose masses depend strongly on the functional, and whose real carriers often hop as small polarons."}}, "run_times": {"this_property": ["r²SCAN+rVV10 single point with band energies, 12 runs (18 atoms, 75 k-points, spin-polarised): from 17 s (bands at 6 k-points) to 2.7 min (bands at 320 k-points) on 16 vCPUs (Intel Xeon), summing to 14 min.", "BoltzTraP2, band interpolation and Boltzmann transport, 2 runs (18 atoms, 20 bands): 4 s (75 irreducible k-points) and 6 s (250 irreducible k-points) on 4 vCPUs (AMD EPYC).", "Together these used 3.8 vCPU-hours."]}}